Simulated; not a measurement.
{"formula": "Rb2IClF6", "space_group": "P1", "property": "spin–orbit splittings at the band edges", "method": {"name": "r²SCAN with spin–orbit coupling", "program": "dft", "known_error": "In our tests on 11 semiconductors with no atom heavier than tellurium, r²SCAN's split-off energies were typically 5% under the measured ones (in Carrier and Wei, arXiv:cond-mat/0403409), while its gaps are usually too narrow, and its spin splittings have had only one test against measurement (Sakano et al., arXiv:1205.3005)."}, "notes": ["The bands, and so the gap, were made self-consistent with spin–orbit coupling, with no atom moved.", "Coordinates of k are in the reciprocal axes of the conventional cell.", "The remaining notes are on the crystal's structure and ground state.", "The gap of a halide in r²SCAN is typically 25 to 35% too narrow, by our tests.", "With spin–orbit coupling a gap in r²SCAN is usually too narrow, so it needn't be nearer the real one than the gap without."], "caution": "Some of these results are doubtful; see the notes after them.", "values": {"r²SCAN_gap_without_the_coupling_eV": 3.86, "r²SCAN_gap_with_the_coupling_eV": 3.51, "valence_top_at": "near k = (0.11, −0.31, 0.33)", "conduction_bottom_at": "near k = (0.39, 0.18, 0.13)", "valence_spin_splitting_meV": 11, "conduction_spin_splitting_meV": 200}, "structure": {"cell": {"a": 4.863, "b": 7.089, "c": 7.684, "alpha": 63.48, "beta": 60.74, "gamma": 77.68}, "sites": [["Rb", "1a", 0, 0, 0], ["Rb", "1a", 0.3678, 0.5754, 0.7111], ["I", "1a", 0.217, 0.2779, 0.3635], ["Cl", "1a", 0.7666, 0.9048, 0.7212], ["F", "1a", 0.1073, 0.2325, 0.1639], ["F", "1a", -0.065, 0.3532, 0.6482], ["F", "1a", 0.1033, 0.572, 0.2372], ["F", "1a", 0.474, 1.016, 0.375], ["F", "1a", 0.5768, 0.3803, 0.0856], ["F", "1a", 0.5071, 0.3539, 0.4272]], "relaxed_in": "r²SCAN", "starting_structure": "a calculated one from the Alexandria database"}, "ground_state": {"method": "r²SCAN", "program": "dft", "energy_above_hull_meV_per_atom": 19, "magnetic_order": "none"}, "notes_on_the_results": {"notes": ["Without the coupling, the conduction edge at the zone-boundary point k = (0.5, 0, 0) has three levels within 1.40 eV. With it, the second pair of levels there lies 751 meV higher than the first, and the third 1.78 eV higher. The closest fit to one threefold level has a split-off energy of 866 meV. That doesn't count as a value, since levels so far apart may be unrelated, and fit by chance.", "Without the coupling, the valence edge isn't a threefold level that lies clear of the other bands, so it gets no split-off energy.", "Spins at the valence edge: the band's two branches lie 11 meV apart, with their spins roughly along [2 −1 −3]. The edge is a valley away from the k-points at which time reversal makes them meet, so it has no linear coefficient.", "Spins at the conduction edge: the band's two branches lie 201 meV apart, with their spins roughly along [2 0 −3]. The edge is a valley away from the k-points at which time reversal makes them meet, so it has no linear coefficient. Of such points the band comes nearest to the edge at the zone-boundary point k = (0.5, 0, 0), 63 meV higher, near which its branches part by 2αk, with α of 0.60 eV Å roughly along [1 0 0], 0.09 along [1 −3 −2], and next to nothing at right angles to both.", "The remaining notes are on the crystal's structure and ground state.", "The crystal's relaxation moved far from the starting structure."]}, "run_times": {"this_property": ["r²SCAN+SOC single point with band energies (10 atoms, 45 k-points, with a search for the band edges over many further k-points): 45 s on 16 vCPUs (Intel Xeon)."]}}